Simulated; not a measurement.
{"formula": "Li3As", "space_group": "P6_3/mmc", "property": "Raman spectrum", "method": {"name": "harmonic modes at Γ, from force constants, Born charges and Raman tensors by perturbation theory in r²SCAN, with Placzek's formula for a powder's areas at 532 nm and 300 K, off resonance", "program": "The DFT code, with our own scripts for the modes, their symmetries and their areas", "known_error": "In our tests on 40 insulators, half of 110 measured Raman lines were met within 1.4%, and nine in ten within 7%; the line of largest area was the one that is measured strongest in 8 of 10 crystals (whose spectra we took from memory), and no efficiency was set against a measured one."}, "notes": ["Strongest means of largest area. Widths aren't calculated, and a narrow line may stand taller.", "Only a few kinds of bond are examined in naming a mode's motion, so it may also stretch others."], "caution": "Some of these results are doubtful; see the notes after them.", "values": {"lines_allowed_by_symmetry": 5, "strongest_line_cm-1": 307, "strongest_line_percent_of_area": 56, "strongest_line_efficiency_1e-9_per_cm_per_sr": 640, "total_efficiency_1e-9_per_cm_per_sr": 1200, "lines": [{"frequency_cm-1": 84, "symmetry": "E2g", "area_percent_of_strongest": 2, "kinetic_energy_and_motion": "As 92%"}, {"frequency_cm-1": 304, "symmetry": "E2g", "area_percent_of_strongest": 3, "kinetic_energy_and_motion": "Li 95%; stretches Li–As"}, {"frequency_cm-1": 307, "symmetry": "E1g", "area_percent_of_strongest": 100, "kinetic_energy_and_motion": "Li 100%"}, {"frequency_cm-1": 439, "symmetry": "A1g", "area_percent_of_strongest": 27, "kinetic_energy_and_motion": "Li 100%; stretches Li–As"}, {"frequency_cm-1": 441, "symmetry": "E2g", "area_percent_of_strongest": 48, "kinetic_energy_and_motion": "Li 97%; stretches Li–As"}], "optical_modes_by_where_symmetry_allows_them": {"Raman": "A1g + E1g + 3E2g", "infrared": "2A2u + 2E1u", "neither Raman nor infrared": "3B1g + B2u + E2u"}, "mean_electronic_permittivity": 6.54}, "structure": {"cell": {"a": 4.353, "c": 7.772}, "sites": [["Li", "2b", 0, 0, 0.25], ["Li", "4f", "1/3", "2/3", 0.5848], ["As", "2c", "1/3", "2/3", 0.25]], "relaxed_in": "r²SCAN", "starting_structure": "a measured one from the Crystallography Open Database"}, "ground_state": {"method": "r²SCAN", "program": "dft", "energy_above_hull_meV_per_atom": 0, "magnetic_order": "none"}, "notes_on_the_results": {"notes": ["For the three strongest lines, the sites with at least 15% of the kinetic energy are: Li2 (100%) in the E1g line at 307 cm⁻¹; Li1 (84%) in the E2g line at 441 cm⁻¹; Li2 (100%) in the A1g line at 439 cm⁻¹. An element's sites are numbered in the structure's order.", "With a least direct gap of only 2.38 eV in r²SCAN, the Raman strengths are rough, and in our test a gap of 1.2 eV gave ZnO the wrong strongest line. They grow fast as a gap narrows, so any error in the gap shows in them, and a laser of 2.33 eV that is near the real gap, or above it, gives other strengths, by resonance.", "A separate calculation of its harmonic spectrum, by frozen waves, found no imaginary mode at its own wavevectors.", "The remaining notes are on the crystal's structure and ground state.", "Learned potentials relaxed some other structures of this formula and put them higher, and DFT didn't calculate them, so one may still be lower.", "At its size, the gap in r²SCAN is typically 20 to 40% too narrow, by our tests, and can be under half the real one."]}, "run_times": {"this_property": ["r²SCAN DFPT Γ-point phonons, permittivity and Born charges with their ground state (8 atoms, 144 k-points, further k-points of its own for the field's response): 15 s on 16 vCPUs (Intel Xeon).", "r²SCAN DFPT Raman tensors and χ⁽²⁾ with their ground state (8 atoms, 108 k-points, 405-point k-mesh for the density and further k-points of its own for the field's response): 34 s on 16 vCPUs (Intel Xeon).", "Together these used 13 vCPU-minutes."]}}